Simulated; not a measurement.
{"material": "amorphous SiO₂/largely crystalline HfO₂ with an oxide layer of 50% Sc and 50% Ta, at 10.9×10¹⁴ cations/cm²", "family": "thinner and thicker dipole layers between amorphous silica and largely crystalline hafnia", "design": {"dopant": "Ta", "codopant": "Sc", "share": 50, "cations": 12}, "added_cations_1e14_per_cm2": {"Sc": 5.44, "Ta": 5.44}, "method": "Learned potentials made this structure. NEP89 quenched the two films, and PET-MAD relaxed them, and then, with every mass set to 25 u, melted the middle of the stack at 5000 K, held it at 3200 K for 4.5 ps, cooled it to 1400 K in 9 ps and then to 100 K, and relaxed it. r²SCAN at 500 eV (PAW, Γ point, dipole correction) then relaxed it for up to 12 steps, towards 0.12 eV/Å. Atoms tagged 0 stayed where the potentials put them, and those tagged 2 moved as one body. The undoped stacks' and crystalline oxides' values were calculated beforehand in the DFT code, with the same PAW files. A threshold shift is the vacuum step of a blank, which is the same stack with a layer of HfO₂, less this stack's. The blank's layer has as many cations as this one. What HSE06 adds to the blank is taken from a blank with eight. No cell was tested for whether bonds still join the silica to the hafnia.", "check_against_measurements": "At this dose the method failed its check. With La, Al and Y, mean shifts from the blank were 0.37 V off, where predicting no shift gives 0.29, though the three came out in the measured order. From the stack with no layer, which wasn't the check's zero, they were 0.20 V off. The measured values were interpolated or scaled from other doses, and the other elements and quantities are unchecked at this one. Measured with Sc alone, in other stacks: −0.05 V for a whole film of its oxide, with fixed charge taken out (Adachi et al., ECS Transactions 11(4), 157, 2007). Measured with Ta alone, in other stacks: about +0.1 V from a cap of unknown dose (Sato et al., VLSI Symposium 2008).", "limits": "There is no silicon channel, gate metal or fixed charge, and the layer was put at the interface by hand. The potentials have no explicit long-range electrostatics. PET-MAD's energies favour large dipoles more than r²SCAN's do, so it probably exaggerates differences between layers. The slab's free faces can set its gap. The melt's height is fixed by an assumed volume for each oxide, which the added thickness mostly repeats.", "note": "This is one small glass. Its step scatters from glass to glass by 0.6 to 1.2 V, depending on the layer, so only the mean of many is a prediction. A state's shares are as the DFT code divides it among the atoms, and another division would give other shares.", "zero_of_the_shifts": "The blank only adds HfO₂ to HfO₂, which should shift nothing, yet its vacuum step lies 0.41 ± 0.05 V from that of the stack with no layer, for an unknown cause. So the zero of these shifts is unsure by about that much, and those from the blank were mostly more negative than the measured ones. This layer's mean shift is negative from the blank and positive from the stack with no layer, so the calculation doesn't show which way it moves a threshold.", "threshold_shift_of_all_cells_V": {"mean": -0.111, "standard_error": 0.075, "cells": 128, "mean_from_the_stack_with_no_layer": 0.299}, "r2SCAN": {"vacuum_step_hafnia_less_silica_eV": -3.215, "slab_gap_eV": 3.044, "highest_filled_state_shares": {"O": 0.95, "Si": 0.03, "Hf": 0.0, "Ta": 0.02, "Sc": 0.0}, "lowest_empty_state_shares": {"O": 0.47, "Si": 0.0, "Hf": 0.52, "Ta": 0.0, "Sc": 0.0}, "threshold_shift_V": 2.117, "largest_force_left_eV_per_angstrom": 0.106, "dopants": {"Sc": {"effective_coordination_number": 5.08, "oxygen_bond_angstrom": 2.076, "share_of_its_oxygens_on_Si": 0.41, "share_of_its_oxygens_on_Hf": 0.56}, "Ta": {"effective_coordination_number": 5.27, "oxygen_bond_angstrom": 1.964, "share_of_its_oxygens_on_Si": 0.39, "share_of_its_oxygens_on_Hf": 0.48}}, "Si_O_Si_bridges": 37, "oxygens_on_one_Si": 22, "O_O_bonds": 0}, "structure_from_the_learned_potentials": {"cell_angstrom": [10.5, 10.5, 31.0], "elements": "O O Si O Si Si Si O O O O Si O O O O O O O Si O Si O Si O Si Si O O Si O Si O O O O O Si O O Si O Si Si O O Si O O O O Si Si O O O Si O Si O O O O O O O O Si O Si Si O O O O O Hf O O Hf Hf Hf O O Hf O O O O O Hf O O Hf Hf Hf Hf O O O O O Hf O Hf O O O Hf O O O O O O O Hf Hf Hf Hf Hf O Hf Hf O O O O O O Hf O O Hf O O O Hf O O Hf O O O O Ta O O Sc O O O O O Ta O O O O O O Ta O O O O O O Sc Sc Sc Sc O O Sc Ta O Ta O Ta", "tags": "101011100100100101101010100100100100001110111010000001001110011101100010112121111111211222211212121111211221211222221111112121111111211112211111111111111111111111111111111111111111", "positions_angstrom": [[3.648, 1.613, 10.114], [4.858, 1.587, 7.659], [3.832, 8.158, 10.006], [4.294, 5.002, 6.737], [1.016, 4.188, 16.499], [6.453, 4.144, 12.264], [1.86, 10.229, 13.468], [9.667, 4.363, 6.142], [8.791, 8.791, 8.285], [1.063, 4.887, 15.032], [9.619, 6.216, 7.805], [8.195, 3.984, 6.762], [5.302, 8.065, 10.701], [8.882, 0.385, 5.19], [7.023, 5.058, 6.406], [6.86, 4.25, 10.605], [2.601, 3.229, 5.926], [5.799, 2.691, 12.533], [9.334, 8.347, 12.635], [2.325, 1.642, 6.026], [2.977, 10.291, 14.609], [7.65, 1.052, 6.036], [2.296, 0.433, 12.092], [9.894, 7.629, 8.541], [4.911, 0.097, 12.069], [5.708, 5.776, 6.994], [1.197, 8.036, 6.266], [2.312, 5.955, 13.145], [0.794, 8.129, 7.863], [0.125, 5.529, 6.711], [3.381, 9.689, 10.004], [8.999, 10.402, 8.291], [2.305, 1.253, 7.63], [5.274, 7.212, 18.354], [0.942, 1.291, 5.284], [7.701, 0.554, 7.588], [5.988, 5.991, 8.582], [3.509, 1.893, 8.536], [9.443, 1.818, 11.996], [7.489, 0.011, 11.911], [5.034, 7.12, 14.685], [0.524, 9.231, 5.413], [9.266, 7.108, 11.584], [3.624, 0.356, 11.13], [3.186, 3.57, 14.199], [8.339, 3.732, 8.359], [1.974, 4.499, 13.729], [3.242, 3.494, 8.546], [4.696, 9.592, 7.102], [5.389, 7.23, 6.332], [7.774, 2.646, 5.983], [4.857, 0.524, 6.401], [4.173, 8.086, 7.01], [9.443, 3.867, 10.549], [3.883, 7.493, 8.504], [3.593, 0.827, 5.418], [8.064, 3.424, 9.875], [7.817, 1.476, 14.303], [2.734, 7.387, 12.676], [1.544, 5.079, 7.371], [6.196, 0.616, 5.503], [7.581, 1.92, 10.148], [5.472, 5.398, 12.27], [10.015, 7.382, 10.143], [0.556, 6.672, 5.645], [9.327, 0.17, 9.852], [8.761, 9.89, 15.283], [10.387, 0.167, 5.77], [2.803, 8.039, 6.149], [2.924, 4.26, 7.141], [8.528, 0.932, 11.042], [10.269, 0.291, 7.381], [5.072, 2.782, 22.411], [8.54, 1.093, 23.049], [6.124, 4.483, 23.986], [3.647, 1.157, 17.236], [1.85, 6.23, 24.963], [5.043, 6.274, 22.592], [2.885, 0.931, 21.256], [2.111, 6.216, 20.895], [6.947, 6.262, 19.238], [7.295, 3.686, 17.367], [3.245, 4.459, 21.195], [8.591, 7.722, 22.844], [9.535, 0.981, 24.741], [7.517, 2.679, 21.414], [0.639, 4.807, 21.015], [6.123, 0.983, 23.993], [8.321, 2.731, 25.087], [3.179, 7.981, 24.924], [7.012, 6.235, 23.368], [7.777, 3.827, 19.295], [2.623, 4.201, 17.029], [1.85, 9.727, 24.966], [4.137, 8.004, 23.105], [7.013, 2.732, 23.368], [9.017, 4.416, 20.893], [8.319, 6.225, 25.083], [7.017, 5.42, 21.237], [5.379, 3.752, 16.778], [6.302, 9.696, 14.099], [0.692, 7.713, 21.271], [9.536, 4.481, 24.728], [10.172, 2.528, 20.9], [1.684, 2.984, 21.123], [3.175, 0.979, 24.914], [0.098, 2.723, 24.024], [7.81, 9.787, 21.565], [7.013, 9.733, 23.371], [8.638, 4.519, 22.932], [2.606, 6.25, 23.046], [8.318, 9.727, 25.094], [0.097, 6.228, 24.027], [0.097, 9.727, 24.036], [6.122, 7.983, 23.995], [0.81, 4.476, 25.8], [4.096, 4.543, 23.126], [4.083, 0.991, 23.057], [6.782, 9.669, 18.646], [4.159, 5.446, 17.551], [4.395, 10.147, 15.941], [7.75, 5.623, 17.388], [9.535, 7.981, 24.736], [9.172, 8.219, 20.846], [3.177, 4.483, 24.912], [3.262, 8.06, 21.096], [5.206, 8.278, 15.856], [2.578, 9.694, 23.103], [5.064, 1.381, 14.934], [9.049, 6.266, 19.928], [9.518, 6.889, 17.21], [5.05, 9.766, 22.546], [0.809, 0.981, 25.81], [8.767, 1.02, 20.942], [4.142, 7.718, 13.45], [8.798, 7.351, 15.379], [4.423, 5.953, 15.612], [1.849, 2.728, 24.961], [0.808, 7.975, 25.808], [4.843, 9.973, 19.236], [1.686, 9.541, 21.238], [9.874, 2.871, 14.241], [7.95, 0.614, 19.204], [2.575, 2.762, 23.07], [10.256, 8.332, 18.658], [6.289, 1.081, 13.431], [1.659, 8.561, 13.188], [6.583, 7.253, 14.167], [6.53, 8.692, 12.251], [10.278, 10.094, 20.945], [5.037, 2.074, 19.57], [2.977, 8.994, 17.159], [7.279, 8.106, 19.964], [0.578, 2.639, 16.405], [1.051, 9.272, 17.534], [9.829, 5.776, 12.292], [1.121, 3.772, 12.57], [2.772, 6.396, 18.975], [7.651, 7.161, 11.262], [0.264, 0.217, 16.85], [7.869, 4.157, 13.034], [3.554, 1.104, 19.138], [0.055, 5.177, 17.376], [2.122, 9.888, 19.293], [8.433, 2.309, 16.652], [6.372, 10.205, 16.768], [5.406, 4.861, 19.066], [0.584, 7.964, 16.24], [5.891, 3.579, 20.495], [3.892, 2.809, 15.786], [3.742, 8.271, 18.972], [6.102, 6.184, 10.459], [0.427, 0.127, 14.12], [7.767, 8.225, 17.479], [10.153, 8.629, 14.357], [9.656, 1.513, 15.4], [2.223, 2.452, 19.326], [7.311, 8.68, 15.567], [2.86, 7.38, 11.061], [9.722, 3.776, 12.441]]}, "structure_after_r2SCAN": {"cell_angstrom": [10.5, 10.5, 31.0], "elements": "O O Si O Si Si Si O O O O Si O O O O O O O Si O Si O Si O Si Si O O Si O Si O O O O O Si O O Si O Si Si O O Si O O O O Si Si O O O Si O Si O O O O O O O O Si O Si Si O O O O O Hf O O Hf Hf Hf O O Hf O O O O O Hf O O Hf Hf Hf Hf O O O O O Hf O Hf O O O Hf O O O O O O O Hf Hf Hf Hf Hf O Hf Hf O O O O O O Hf O O Hf O O O Hf O O Hf O O O O Ta O O Sc O O O O O Ta O O O O O O Ta O O O O O O Sc Sc Sc Sc O O Sc Ta O Ta O Ta", "tags": "101011100100100101101010100100100100001110111010000001001110011101100010112121111111211222211212121111211221211222221111112121111111211112211111111111111111111111111111111111111111", "positions_angstrom": [[3.725, 1.601, 10.109], [4.858, 1.587, 7.659], [3.889, 8.133, 9.996], [4.294, 5.002, 6.737], [1.238, 4.01, 16.419], [6.536, 4.13, 12.317], [2.015, 10.198, 13.46], [9.667, 4.363, 6.142], [8.791, 8.791, 8.285], [1.217, 4.766, 14.983], [9.619, 6.216, 7.805], [8.195, 3.984, 6.762], [5.375, 8.041, 10.665], [8.882, 0.385, 5.19], [7.023, 5.058, 6.406], [6.855, 4.22, 10.641], [2.601, 3.229, 5.926], [5.9, 2.673, 12.606], [9.428, 8.354, 12.576], [2.325, 1.642, 6.026], [3.096, 10.306, 14.625], [7.65, 1.052, 6.036], [2.448, 0.431, 12.11], [9.894, 7.629, 8.541], [5.058, 0.047, 12.009], [5.708, 5.776, 6.994], [1.197, 8.036, 6.266], [2.522, 5.9, 13.196], [0.794, 8.129, 7.863], [0.125, 5.529, 6.711], [3.427, 9.655, 10.036], [8.999, 10.402, 8.291], [2.305, 1.253, 7.63], [5.565, 6.898, 18.237], [0.942, 1.291, 5.284], [7.701, 0.554, 7.588], [5.988, 5.991, 8.582], [3.509, 1.893, 8.536], [9.584, 1.83, 11.941], [7.625, -0.008, 11.908], [5.295, 6.911, 14.506], [0.524, 9.231, 5.413], [9.33, 7.093, 11.556], [3.742, 0.341, 11.111], [3.281, 3.398, 14.1], [8.339, 3.732, 8.359], [2.122, 4.412, 13.666], [3.242, 3.494, 8.546], [4.696, 9.592, 7.102], [5.389, 7.23, 6.332], [7.774, 2.646, 5.983], [4.857, 0.524, 6.401], [4.173, 8.086, 7.01], [9.434, 3.929, 10.555], [3.883, 7.493, 8.504], [3.593, 0.827, 5.418], [8.076, 3.433, 9.877], [8.017, 1.376, 14.24], [2.903, 7.329, 12.679], [1.544, 5.079, 7.371], [6.196, 0.616, 5.503], [7.644, 1.919, 10.182], [5.578, 5.406, 12.392], [10.077, 7.368, 10.131], [0.556, 6.672, 5.645], [9.395, 0.165, 9.836], [8.93, 9.736, 15.203], [10.387, 0.167, 5.77], [2.803, 8.039, 6.149], [2.924, 4.26, 7.141], [8.638, 0.939, 11.026], [10.269, 0.291, 7.381], [5.393, 2.46, 22.264], [8.871, 0.782, 22.9], [6.448, 4.161, 23.832], [3.928, 0.839, 17.143], [2.173, 5.907, 24.808], [5.357, 5.953, 22.452], [3.24, 0.611, 21.112], [2.426, 5.908, 20.733], [7.253, 5.978, 19.095], [7.431, 3.426, 17.275], [3.575, 4.154, 21.045], [8.913, 7.417, 22.698], [9.858, 0.659, 24.586], [7.832, 2.355, 21.266], [0.962, 4.503, 20.855], [6.446, 0.66, 23.839], [8.644, 2.408, 24.933], [3.503, 7.659, 24.77], [7.336, 5.913, 23.213], [8.102, 3.538, 19.167], [2.85, 4.004, 16.902], [2.173, 9.404, 24.812], [4.456, 7.687, 22.949], [7.337, 2.41, 23.214], [9.343, 4.112, 20.72], [8.642, 5.903, 24.929], [7.319, 5.102, 21.104], [5.519, 3.486, 16.583], [6.389, 9.613, 14.089], [1.01, 7.403, 21.112], [9.86, 4.159, 24.573], [10.5, 2.233, 20.75], [2.005, 2.685, 20.966], [3.499, 0.657, 24.759], [0.422, 2.401, 23.87], [8.127, 9.494, 21.426], [7.336, 9.411, 23.217], [8.972, 4.194, 22.777], [2.922, 5.929, 22.906], [8.642, 9.405, 24.939], [0.421, 5.906, 23.873], [0.42, 9.405, 23.882], [6.446, 7.661, 23.84], [1.133, 4.154, 25.646], [4.415, 4.225, 22.972], [4.41, 0.668, 22.907], [7.051, 9.369, 18.559], [4.47, 5.165, 17.334], [4.676, 9.891, 15.748], [8.016, 5.329, 17.246], [9.858, 7.659, 24.582], [9.498, 7.924, 20.666], [3.501, 4.161, 24.758], [3.579, 7.744, 20.956], [5.474, 8.004, 15.762], [2.903, 9.386, 22.959], [5.277, 1.228, 14.894], [9.34, 5.976, 19.793], [9.766, 6.665, 17.055], [5.375, 9.444, 22.401], [1.133, 0.659, 25.655], [9.112, 0.718, 20.789], [4.328, 7.692, 13.416], [9.027, 7.164, 15.243], [4.703, 5.718, 15.413], [2.172, 2.406, 24.806], [1.132, 7.653, 25.654], [5.116, 9.65, 19.184], [2.011, 9.225, 21.091], [10.012, 2.841, 14.206], [8.285, 0.267, 19.08], [2.889, 2.443, 22.92], [10.508, 8.078, 18.539], [6.468, 1.026, 13.383], [1.842, 8.52, 13.189], [6.835, 7.172, 13.988], [6.614, 8.681, 12.18], [10.608, 9.795, 20.841], [5.412, 1.78, 19.371], [3.247, 8.718, 16.995], [7.57, 7.808, 19.854], [0.835, 2.446, 16.279], [1.316, 9.038, 17.406], [9.918, 5.793, 12.311], [1.231, 3.792, 12.478], [3.072, 6.1, 18.841], [7.716, 7.132, 11.222], [0.52, -0.009, 16.774], [7.977, 4.132, 13.033], [3.903, 0.795, 19.018], [0.313, 4.967, 17.349], [2.409, 9.588, 19.158], [8.658, 2.107, 16.617], [6.584, 9.947, 16.717], [5.789, 4.506, 18.827], [0.814, 7.755, 16.104], [6.223, 3.281, 20.337], [3.946, 2.522, 15.665], [4.012, 7.968, 18.786], [6.139, 6.151, 10.452], [0.554, 0.079, 14.052], [8.01, 7.949, 17.359], [10.327, 8.504, 14.267], [9.862, 1.402, 15.284], [2.564, 2.156, 19.192], [7.53, 8.486, 15.463], [2.975, 7.304, 11.067], [9.825, 3.783, 12.418]]}, "run_times": ["melt and quench of 2 cells with the learned potential PET-MAD, 64 runs (180 atoms): 2,666 to 7,675 s each on 4 vCPUs (AMD EPYC, Intel Xeon).", "r²SCAN relaxation, 128 runs (180 atoms): 144 to 955 s each on 16 vCPUs (AMD EPYC, Intel Xeon).", "HSE06 single point, 4 runs (180 atoms): 532 to 933 s each on 16 vCPUs (AMD EPYC)."]}